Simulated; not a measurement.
{"material": "amorphous Ge₃₄Te₄₀Se₂₆", "nominal_atomic_percent": {"Ge": 34.0, "Se": 26.0, "Te": 40.0}, "how_its_cells_were_made": "A learned potential (a NEP) cooled 6 melts of about 100 atoms (starting temperature 1200 K) at 0.7 K/ps, under 0.3 GPa, and another, PET-MAD, annealed them. VASP, in r²SCAN+rVV10 without spin, then relaxed each glass's atoms and volume at 0 K. The melts were cooled under a load, which was chosen to bring six trial glasses near their measured densities. So fast a quench leaves more disorder than a real glass has, and the composition may really crystallise or unmix.", "cell": "Number 6 of 6. One cell's values scatter about the glass's.", "atoms_in_the_cell": {"Ge": 34, "Se": 26, "Te": 40}, "structure": {"method": "A learned potential's quench, last relaxed in r²SCAN+rVV10 by our DFT code.", "cubic_cell_side_angstrom": 14.859, "positions_angstrom": {"Ge": [[1.01, 6.82, 14.65], [3.05, 12.63, 6.05], [1.29, 14.55, 13.57], [10.36, 9.46, 2.89], [5.94, 9.27, 0.78], [6.36, 14.58, 2.29], [13.83, 6.13, 3.01], [8.59, 0.76, 5.4], [8.65, 14.41, 12.0], [10.4, 9.36, 13.82], [6.54, 12.48, 14.37], [2.49, 9.52, 5.1], [10.19, 4.84, 8.8], [3.98, 8.3, 12.63], [13.92, 14.22, 1.56], [12.65, 13.47, 12.87], [5.89, 1.55, 13.46], [0.21, 2.72, 0.58], [1.13, 10.62, 8.56], [8.91, 8.23, 7.94], [2.06, 13.89, 10.02], [4.91, 4.3, 11.4], [4.33, 0.99, 5.39], [3.24, 7.79, 1.44], [6.63, 11.41, 12.12], [0.38, 7.04, 7.63], [6.71, 3.0, 2.74], [12.16, 14.12, 4.74], [9.14, 7.44, 14.83], [12.0, 4.81, 0.44], [11.74, 2.09, 7.36], [1.6, 6.44, 11.15], [10.64, 10.7, 5.98], [6.99, 6.26, 6.63]], "Se": [[5.31, 8.46, 2.89], [11.16, 4.35, 6.72], [0.02, 5.7, 9.57], [1.05, 11.27, 6.05], [13.2, 3.16, 14.02], [13.63, 12.81, 3.44], [9.28, 7.43, 2.34], [4.69, 1.65, 3.07], [6.94, 13.33, 10.74], [14.7, 1.37, 2.5], [9.81, 10.38, 8.18], [7.54, 1.64, 0.98], [0.71, 12.97, 0.41], [4.82, 13.72, 0.55], [1.6, 8.68, 11.81], [6.81, 7.59, 14.16], [2.13, 1.78, 14.37], [2.4, 14.54, 4.84], [7.47, 10.98, 1.13], [8.6, 13.68, 14.27], [3.78, 9.85, 14.74], [9.11, 7.08, 5.85], [10.23, 7.05, 9.57], [3.72, 5.96, 10.14], [14.28, 0.25, 12.21], [1.29, 5.05, 12.99]], "Te": [[13.46, 1.35, 5.6], [2.85, 7.75, 7.08], [13.25, 2.32, 9.4], [3.57, 2.83, 7.04], [12.25, 9.23, 11.9], [8.26, 3.24, 4.81], [13.75, 9.13, 8.03], [5.03, 4.13, 13.94], [10.02, 14.68, 3.39], [9.51, 0.84, 7.85], [13.86, 11.1, 13.07], [12.15, 8.94, 4.76], [4.83, 1.77, 10.54], [7.59, 4.15, 8.42], [2.03, 4.06, 4.99], [11.94, 12.74, 6.89], [14.71, 13.0, 9.03], [8.71, 10.94, 4.3], [6.36, 14.43, 6.27], [11.73, 14.55, 0.24], [11.36, 3.7, 10.83], [9.65, 4.98, 14.1], [4.62, 11.0, 4.74], [11.94, 4.2, 2.91], [6.17, 5.5, 2.34], [4.01, 13.09, 8.44], [14.52, 4.96, 6.0], [11.32, 10.81, 0.9], [13.16, 7.15, 0.35], [1.25, 8.8, 2.96], [1.23, 4.84, 1.75], [5.14, 5.55, 4.88], [10.98, 13.8, 10.91], [2.95, 12.97, 12.33], [8.99, 10.37, 11.88], [2.0, 1.63, 10.33], [7.23, 5.38, 10.87], [4.67, 10.28, 10.92], [8.08, 2.06, 11.85], [6.33, 8.22, 8.21]]}}, "density": {"method": "The volume that VASP's r²SCAN+rVV10 gave after the learned potential's quench.", "known_error": "It was about 4% under the measured density in 32 chalcogenide glasses and films.", "g_per_cm3": 4.87}, "thermal_conductivity": {"method": "Calculated by the harmonic theory of Allen and Feldman, in r²SCAN+rVV10 without spin, by our plane-wave PAW DFT code. That relaxed the cell's atoms again at its volume, to 0.003 eV/Å, and found its force constants by perturbation theory, at 300 eV and Γ. They were interpolated to 4×4×4 wavevectors, with the long-ranged forces of the Born charges. A mode's diffusivity sums its couplings to the others by the heat flux, and we gave that sum's delta function a Gaussian's standard deviation of 0.34 meV, which is four spacings of the lower half of the modes. The modes have Bose–Einstein statistics, and the structure is frozen at every temperature. Anharmonicity, the long free paths of sound waves, any electrons' heat and a film's interfaces are left out.", "known_error": "It usually reads low, and it failed its check on changes. For about 35 chalcogenide glasses and films at room temperature, it gave a median of about 0.75 of the measured value, and 0.6 to 1.15 for eight in ten. Most bulk selenides read about 0.7, as did Ge₂Sb₂Te₅, the best-measured film, while one laboratory's films and two Te-rich glasses mostly read high. It followed the changes among bulk Ge–Ga–Se glasses, but among like tellurides it did worse than assuming none. Other temperatures are unchecked, and many such glasses soften or crystallise below 600 K.", "at_300_k_w_per_m_k": 0.132, "along_x_y_and_z_at_300_k_w_per_m_k": [0.119, 0.15, 0.129], "by_temperature_w_per_m_k": {"100 K": 0.123, "150 K": 0.128, "200 K": 0.131, "250 K": 0.132, "300 K": 0.132, "400 K": 0.133, "500 K": 0.133, "600 K": 0.133}}, "dielectric_response": {"method": "Perturbation theory in r²SCAN+rVV10 by our DFT code, on one shifted k-point, with the ions' part from the harmonic modes at Γ. One soft mode can dominate that part in a cell.", "known_error": "These weren't checked against measurements, and defect levels in a quenched cell's gap can inflate them. In 99 chalcogenide cells the electronic constant was a median 6% above that of a method in VASP, and the static one 9%. In this cell, the program warned that the k-points may be too few for this response.", "electronic_dielectric_constant": 9.73, "static_dielectric_constant": 14.6, "mean_born_charges_e": {"Ge": 2.21, "Se": -1.68, "Te": -0.79}}, "run_times": ["r²SCAN+rVV10 relaxation, perturbation theory with a field and Allen–Feldman sums in our DFT code (100 atoms): 2,119 s on 16 vCPUs (AMD EPYC)."]}